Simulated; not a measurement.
{"formula": "Hf3SiO8", "space_group": "I-42m", "property": "lattice thermal conductivity", "of": {"temperature_K": 300}, "method": {"name": "harmonic phonons by finite displacements in r²SCAN", "program": "Our DFT code for the forces and phonopy 4.13 for the interpolation, with our own scripts for the force constants and sums", "known_error": "In our tests of r²SCAN, 11 of 136 crystals with a measured structure had an imaginary mode, and in 7 crystals whose lowest mode was at 20i to 73i cm⁻¹, VASP's lay within 9 cm⁻¹ of it."}, "notes": ["Wavevectors q are in the reciprocal axes of the conventional cell.", "The values leave out spin–orbit coupling.", "The remaining notes are on the crystal's structure and ground state.", "The gap in r²SCAN is typically 20 to 30% too narrow, by our tests."], "values": {"conductivity_W_per_m_K": null}, "structure": {"cell": {"a": 4.934, "c": 10.405}, "sites": [["Hf", "2a", 0, 0, 0], ["Hf", "4d", 0, 0.5, 0.25], ["Si", "2b", 0, 0, 0.5], ["O", "8i", 0.19, 0.19, 0.1614], ["O", "8i", 0.2026, 0.2026, 0.4162]], "relaxed_in": "r²SCAN", "starting_structure": "an ordered model of a disordered alloy, made by putting other elements into a structure from the Materials Project or the Crystallography Open Database and relaxing it with the learned potential PET-OMat"}, "ground_state": {"method": "r²SCAN", "program": "our DFT code", "energy_above_hull_meV_per_atom": 58, "magnetic_order": "none"}, "notes_on_the_results": {"notes": ["No conductivity was calculated, since the Boltzmann equation needs every phonon to be real.", "There are imaginary modes at 1 of the 4 wavevectors that were calculated. The lowest calculated mode is 18i cm⁻¹ at the zone-boundary point q = (0, 0, 1). It has 76% of its kinetic energy on Hf and 20% on O, and moves the atoms mostly perpendicular to c. O moves furthest. So the crystal would probably distort at 0 K, unless zero-point motion prevents it. Heat can make such a structure stable, which harmonic phonons can't show."]}, "run_times": {"this_property": ["Our DFT code, r²SCAN single point, 15 runs (12 atoms, 128 k-points): 12 to 22 s each on 4 vCPUs (AMD EPYC), summing to 4.6 min.", "Our DFT code, r²SCAN single point, 36 runs (24 atoms, 64 k-points): 10 to 17 s each on 16 vCPUs (AMD EPYC), summing to 8.8 min.", "Our DFT code, r²SCAN DFPT permittivity and Born charges with their ground state (12 atoms, 75 k-points, 75-point k-mesh for the density and further k-points of its own for the field's response): 8 s on 4 vCPUs (AMD EPYC).", "phonopy, phonon spectrum and thermal properties from given force constants (12 atoms): 11 s on 4 vCPUs (Intel Xeon).", "phonopy, phonon density of states from given force constants (12 atoms): 6 s on 4 vCPUs (Intel Xeon).", "Together these used 2.7 vCPU-hours."]}}